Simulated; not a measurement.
{"formula": "V3Ir3Pt2", "space_group": "Immm", "property": "orbital make-up of the electronic states", "method": {"name": "r²SCAN, with Löwdin's projections of the states", "program": "our DFT code", "known_error": "In our tests on 61 crystals, our DFT code and VASP agreed within 0.05 eV on a centre and 1 point on a share nine times in ten, but another choice of orbitals often changes a share by 10 to 60% of itself, and typically moves a centre by 0.1 eV, or by 0.3 for an early metal's d and 0.7 for a metal's p."}, "notes": ["Our DFT code projects the states on free atoms' orbitals, made orthogonal by Löwdin's method, and our own script averages over energy, so counts and shares are approximate.", "A shell's centre is the mean energy of the middle 80% of its filled states, over all its element's atoms, and its marks are the means around their 10% and 90% points. Its count includes its share of the bonds, so a formally empty shell has one too.", "Energies are from the Fermi level, and states are counted down to −12 eV, or −17 for V 3d. A shell may have gaps between its marks, so its centre is a mean and needn't be a level. Weight in a distant band can pull a mark far out, and the centre too.", "Densities of states are of both spins, and are converged to about 5%, except beside narrow peaks and in dips. Those at the Fermi level are averaged over about 0.1 eV, so beside a steep edge they take in its tail.", "The rest of the states lies in shells that aren't named, such as most elements' outer s, or in no orbital, as between the atoms. Most metals' empty p shells aren't projected on, so their neighbours' counts and shares take in part of that weight.", "These states are calculated without spin–orbit coupling, which would split Ir 5d and Pt 5d."], "caution": "The crystal's structure or ground state is in some doubt; see the notes after the results.", "values": {"filled_shells": {"V 3d": {"electrons_per_atom": 3.8, "centre_eV": -2.22, "lower_mark_eV": -5.4, "upper_mark_eV": -0.3}, "Ir 5d": {"electrons_per_atom": 7.9, "centre_eV": -3.56, "lower_mark_eV": -5.9, "upper_mark_eV": -1.1}, "Pt 5d": {"electrons_per_atom": 8.9, "centre_eV": -4.27, "lower_mark_eV": -6.6, "upper_mark_eV": -1.6}}, "states_at_the_fermi_level_per_eV_per_atom": 0.66, "mean_states_per_eV_per_atom_in_ranges_from_the_fermi_level": {"−1.5 to 0 eV": 0.9, "−0.3 to 0 eV": 0.74, "0 to 0.3 eV": 0.8, "0 to 1.5 eV": 1.07}, "shares_at_the_fermi_level_percent": {"V 3d": 58, "Ir 5d": 24, "Pt 5d": 10, "the rest": 8}, "states_at_the_fermi_level_per_eV_per_atom_of_its_element": {"V 3d": 1.02, "Ir 5d": 0.42, "Pt 5d": 0.27}}, "structure": {"cell": {"a": 3.735, "b": 3.836, "c": 15.596}, "sites": [["V", "2a", 0, 0, 0], ["V", "4j", 0.5, 0, 0.379], ["Ir", "2c", 0.5, 0.5, 0], ["Ir", "4j", 0.5, 0, 0.1216], ["Pt", "4i", 0, 0, 0.2528]], "relaxed_in": "r²SCAN", "starting_structure": "a calculated one from the Alexandria database"}, "ground_state": {"method": "r²SCAN", "program": "our DFT code", "energy_above_hull_meV_per_atom": 95, "magnetic_order": "antiferromagnetic", "kind_of_order_is_decided_in_this_method": false}, "notes_on_the_results": {"notes": ["Within 1.5 eV of the Fermi level the density of states, per eV and atom and averaged over about 0.1 eV, is highest (1.43) at +0.95 eV. Within 1.5 eV of the Fermi level it is lowest (0.66) at the Fermi level.", "The remaining notes are on the crystal's structure and ground state.", "The magnetic order is undecided, since the lowest states are too close to rank with confidence. Only some starts reach its moments, and DFT often gives such a metal moments that the real one lacks, so this one's may not be real."]}, "run_times": {"this_property": ["Our DFT code, r²SCAN single point with density of states (16 atoms, 270 k-points, 1,530-point k-mesh for the density of states, spin-polarised): 91 s on 16 vCPUs (AMD EPYC)."]}}